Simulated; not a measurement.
{"formula": "Zr2InAl2", "space_group": "P4/mbm", "property": "electric field gradients and quadrupole couplings", "method": {"name": "r²SCAN", "program": "dft", "known_error": "In our tests on 74 crystals, 83 quadrupole couplings of various elements lay typically 10% from the measured ones, and within 25% four times in five, though small ones can be far off."}, "notes": ["The gradients are for atoms at rest. Vzz is the tensor's principal value of largest size. A coupling is the size of eQVzz/h, for the isotope's tabulated quadrupole moment Q (Stone, IAEA, INDC(NDS)-0833, 2021).", "Spin–orbit coupling is left out, which can move the gradients at and beside In. In our tests it moved some heavy elements' by next to nothing, and Bi's in Bi₂Se₃ by over half."], "caution": "Some of these results are doubtful; see the notes after them.", "structure": {"cell": {"a": 7.025, "c": 4.039}, "sites": [["Zr", "4g", 0.1744, 0.6744, 0], ["In", "2b", 0, 0, 0.5], ["Al", "4h", 0.3751, 0.8751, 0.5]], "relaxed_in": "r²SCAN", "starting_structure": "a calculated one from the Alexandria database"}, "values": {"sites": {"Zr": {"Vzz_1e21_V_per_m2": -7.02, "asymmetry": 0.95, "isotope": "91Zr", "quadrupole_coupling_size_MHz": 29.9, "highest_NQR_line_MHz": 7.96}, "In": {"Vzz_1e21_V_per_m2": 0.27, "asymmetry": 0.0, "isotope": "115In", "quadrupole_coupling_size_MHz": 5.13, "highest_NQR_line_MHz": 0.854}, "Al": {"Vzz_1e21_V_per_m2": 1.69, "asymmetry": 0.96, "Vzz_axis": "at right angles to c", "isotope": "27Al", "quadrupole_coupling_size_MHz": 5.98, "highest_NQR_line_MHz": 1.59}}}, "ground_state": {"method": "r²SCAN", "program": "dft", "energy_above_hull_meV_per_atom": 99, "magnetic_order": "none"}, "notes_on_the_results": {"notes": ["By Löwdin's projections, Al's p orbital along the axis of Vzz holds 0.75 electrons, and the two across it 0.84 each on average. These counts move charge from anions to cations, so they compare only between sites with like neighbours, and to about 0.03 electron. In our tests an imbalance of under 0.2 electron followed the gradient poorly.", "At Zr and In, a coarser mesh of k-points may change the gradient by up to a quarter, or by 0.04 × 10²¹ V/m² where it is small.", "Where the asymmetry is near 1, Vzz's sign and axis say little."]}, "run_times": {"this_property": ["r²SCAN single point with electric field gradients, 2 runs (10 atoms): 10 s (980 k-points) and 26 s (1,960 k-points) on 16 vCPUs (Intel Xeon).", "r²SCAN single point (10 atoms, 432 k-points): 24 s on 4 vCPUs (Intel Xeon).", "Together these used 11 vCPU-minutes."]}}